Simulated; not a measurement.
{"formula": "C18H4F10N2O", "space_group": "P1", "property": "effective masses", "method": {"name": "r²SCAN+rVV10 without spin–orbit coupling or phonons, as the bare bands' conductivity masses, averaged over each edge's carriers at 300 K", "program": "The DFT code and BoltzTraP2 26.3.1"}, "notes": ["A carrier's mass is the harmonic mean over directions.", "The distance to the next band is the least at one k-point, among the states within 0.1 eV of the edge.", "A density-of-states mass gives the effective density of states at 300 K, and can lie under the conductivity mass where a band isn't parabolic.", "Values are capped at 50 mₑ. A heavier mass is only rough, and the interpolation's noise can make it far too light.", "Coordinates of k are in the reciprocal axes of the conventional cell."], "caution": "The crystal's structure or ground state is in some doubt; see the notes after the results.", "structure": {"cell": {"a": 4.608, "b": 6.406, "c": 13.433, "alpha": 76.92, "beta": 87.41, "gamma": 85.91}, "sites": [["C", "1a", 0, 0, 0], ["C", "1a", -0.0028, 0.4945, 0.7514], ["C", "1a", 0.0604, 0.7882, 0.9963], ["C", "1a", 0.0936, 0.2525, 0.2739], ["C", "1a", 0.1109, 0.6593, 0.6778], ["C", "1a", 0.1346, 0.5255, 0.3655], ["C", "1a", 0.2278, 0.4372, 0.2818], ["C", "1a", 0.2689, 0.6892, 0.9368], ["C", "1a", 0.4951, 0.7077, 0.1856], ["C", "1a", 0.6365, 0.7476, 0.8067], ["C", "1a", 0.7115, 0.7911, 0.1115], ["C", "1a", 0.7573, 0.9098, 0.7303], ["C", "1a", 0.7757, 0.0023, 0.0736], ["C", "1a", 0.7631, 0.5386, 0.8133], ["C", "1a", 0.7915, 0.2546, 0.4231], ["C", "1a", 0.879, 0.1623, 0.342], ["C", "1a", 0.9213, 0.4362, 0.4349], ["C", "1a", 0.9903, 0.8675, 0.6677], ["H", "1a", 0.111, 0.1321, 0.9539], ["H", "1a", 0.2869, 0.5141, 0.9544], ["H", "1a", 0.3703, 0.8301, 0.2168], ["H", "1a", 0.6715, 0.1392, 0.0982], ["O", "1a", 0.8849, 0.6591, 0.0642], ["N", "1a", 0.42, 0.8143, 0.868], ["N", "1a", 0.4444, 0.5066, 0.2096], ["F", "1a", 0.1033, 0.0256, 0.5984], ["F", "1a", 0.1194, 0.2964, 0.7636], ["F", "1a", 0.1686, 0.1634, 0.195], ["F", "1a", 0.2627, 0.6935, 0.384], ["F", "1a", 0.3352, 0.6182, 0.6184], ["F", "1a", 0.5853, 0.1698, 0.4892], ["F", "1a", 0.6463, 0.1103, 0.7175], ["F", "1a", 0.6627, 0.3745, 0.8835], ["F", "1a", 0.7493, -0.0082, 0.3282], ["F", "1a", 0.8423, 0.5219, 0.5142]], "relaxed_in": "r²SCAN+rVV10", "starting_structure": "a measured one from the Crystallography Open Database"}, "values": {"electron_mass_mₑ": 4.1, "electron_masses_by_direction_mₑ": {"at 2° from a": 1.4, "at 21° from the normal to the ac plane": 36, "at 4° from [011]": "over 50"}, "electron_density_of_states_mass_mₑ": 5.1, "effective_density_of_conduction_states_at_300_K_per_cm3": 2.9e+20, "conduction_bottom_at": "zone-boundary point k = (0.5, 0, 0.5)", "distance_to_the_next_conduction_band_eV": 1.2, "hole_mass_mₑ": 18, "hole_masses_by_direction_mₑ": {"at 6° from the normal to the bc plane": 7.0, "at 6° from c": "over 50", "at 4° from the normal to the ac plane": "over 50"}, "hole_density_of_states_mass_mₑ": 15, "effective_density_of_valence_states_at_300_K_per_cm3": 1.4e+21, "valence_top_at": "near k = (0.33, 0.28, −0.33)", "distance_to_the_next_valence_band_eV": 0.55}, "ground_state": {"method": "r²SCAN+rVV10", "program": "dft", "energy_above_hull_meV_per_atom": 379, "magnetic_order": "none"}, "notes_on_the_results": {"notes": ["Electrons, whose edge lies at the zone-boundary point k = (0.5, 0, 0.5): 1.45 mₑ at 2° from a, 35.9 at 21° from the normal to the ac plane and 56 at 4° from [011], with a harmonic mean of 4.09. Their density-of-states mass, with all bands and valleys, is 5.08 mₑ. At the edge's own wavevector, the next band lies 1.27 eV higher. Among the states within 0.1 eV of the edge, that vertical distance falls to about 1.20 eV.", "Holes, whose edge lies at a point near k = (0.33, 0.28, −0.33): 7.02 mₑ at 6° from the normal to the bc plane, 57 at 6° from c and 400 at 4° from the normal to the ac plane, with a harmonic mean of 18.5. Their density-of-states mass, with all bands and valleys, is 14.7 mₑ. At the edge's own wavevector, the next band lies 0.71 eV lower. Among the states within 0.1 eV of the edge, that vertical distance falls to about 0.55 eV.", "The remaining notes are on the crystal's structure and ground state.", "Its volume ends 8% smaller than in the measured structure from which it began. The calculation leaves out thermal and zero-point expansion.", "In our tests on crystals of molecules, so narrow a gap in r²SCAN+rVV10 was typically 25 to 40% narrower than HSE06's, which may itself be too narrow."], "on_the_method": {"known_error": "We have no test on crystals of molecules or on bands as narrow as its electrons' and holes', whose masses depend strongly on the functional, and whose real carriers often hop as small polarons."}}, "run_times": {"this_property": ["r²SCAN+rVV10 single point with band energies, 6 runs (35 atoms, 30 k-points): from 8 s (bands at 1 k-point) to 64 s (bands at 320 k-points) on 16 vCPUs, summing to 3.2 min.", "BoltzTraP2, band interpolation and Boltzmann transport (35 atoms, 2 bands, 356 irreducible k-points): 6 s on 4 vCPUs (AMD EPYC).", "Together these used 52 vCPU-minutes."]}}